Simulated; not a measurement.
{"formula": "SrIr2Sn2", "space_group": "P4/nmm", "property": "Mössbauer parameters", "of": {"nucleus": "119Sn"}, "method": {"name": "r²SCAN", "program": "dft", "known_error": "In our tests its isomer shifts missed 27 measured ones by 0.12 mm/s on average, and its splittings were typically a quarter off, and too large for tin(II)."}, "notes": ["The parameters are for atoms at rest. Velocities are for the γ ray of 23.87 keV. The splitting has the sign of eQVzz, for the excited level's tabulated quadrupole moment Q of −132 mb (Stone, IAEA, INDC(NDS)-0833, 2021). A site's number counts its element's sites in the structure's order.", "The isomer shift is against CaSnO₃ or SnO₂, from the density at the nucleus by a straight line that is fitted to the measured shifts of 27 sites. How well it ranks similar crystals hasn't been tested.", "Spin–orbit coupling is left out, which can move the gradients at and beside Ir and Sn. In our tests it moved some heavy elements' by next to nothing, and Bi's in Bi₂Se₃ by over half."], "caution": "The crystal's structure or ground state is in some doubt; see the notes after the results.", "structure": {"origin_choice": 2, "cell": {"a": 4.506, "c": 10.946}, "sites": [["Sr", "2c", 0.25, 0.25, 0.2436], ["Ir", "2a", 0.75, 0.25, 0], ["Ir", "2c", 0.25, 0.25, 0.6304], ["Sn", "2b", 0.75, 0.25, 0.5], ["Sn", "2c", 0.25, 0.25, 0.8725]], "relaxed_in": "r²SCAN", "starting_structure": "a calculated one from the Open Quantum Materials Database"}, "values": {"sites": {"Sn1": {"isomer_shift_mm_per_s": 1.63, "quadrupole_splitting_mm_per_s": 0.65, "Vzz_1e21_V_per_m2": -7.9, "asymmetry": 0, "Vzz_axis": "along c"}, "Sn2": {"isomer_shift_mm_per_s": 1.54, "quadrupole_splitting_mm_per_s": 0.62, "Vzz_1e21_V_per_m2": -7.43, "asymmetry": 0, "Vzz_axis": "along c (towards a neighbouring Ir)"}}, "mean_isomer_shift_mm_per_s": 1.58}, "ground_state": {"method": "r²SCAN", "program": "dft", "energy_above_hull_meV_per_atom": 0, "magnetic_order": "none"}, "notes_on_the_results": {"notes": ["By Löwdin's projections, Sn1's valence shell holds 1.32 s and 2.61 p electrons, of which the p orbital along the axis of Vzz holds 0.97 electrons, and the two across it 0.82 each on average; Sn2's valence shell holds 1.31 s and 2.80 p electrons, of which the p orbital along the axis of Vzz holds 0.97 electrons, and the two across it 0.91 each on average. These counts move charge from anions to cations, so they compare only between sites with like neighbours, and to about 0.03 electron. In our tests an imbalance of under 0.2 electron followed the gradient poorly. In a few test crystals an s electron was worth about +3.6 mm/s of shift, and a p electron −0.4.", "The remaining notes are on the crystal's structure and ground state.", "Learned potentials relaxed some other structures of this formula and put them higher, and DFT didn't calculate them, so one may still be lower."]}, "run_times": {"this_property": ["r²SCAN single point with electric field gradients (10 atoms, 1,690 k-points): 16 s on 16 vCPUs (AMD EPYC).", "r²SCAN single point with electric field gradients (10 atoms, 784 k-points): 30 s on 4 vCPUs (AMD EPYC).", "r²SCAN single point (10 atoms, 384 k-points): 26 s on 4 vCPUs (AMD EPYC).", "Together these used 8.0 vCPU-minutes."]}}